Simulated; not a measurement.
{"formula": "Rb2NaGaSb2", "space_group": "Ibam", "property": "spin–orbit splittings at the band edges", "method": {"name": "r²SCAN with spin–orbit coupling", "program": "dft", "known_error": "In our tests on 11 semiconductors with no atom heavier than tellurium, r²SCAN's split-off energies were typically 5% under the measured ones (in Carrier and Wei, arXiv:cond-mat/0403409), while its gaps are usually too narrow, and its spin splittings have had only one test against measurement (Sakano et al., arXiv:1205.3005)."}, "notes": ["The bands, and so the gap, were made self-consistent with spin–orbit coupling, with no atom moved.", "The crystal has an inversion, which with time reversal keeps every level twofold, so no band's spins are split.", "Coordinates of k are in the reciprocal axes of the conventional cell.", "The remaining notes are on the crystal's structure and ground state.", "Without spin–orbit coupling, a narrow gap in r²SCAN+rVV10 of a compound of Sb, Te, Hg or Tl can be too wide as well as too narrow.", "With spin–orbit coupling a gap in r²SCAN+rVV10 is usually too narrow, so it needn't be nearer the real one than the gap without."], "values": {"r²SCAN_gap_without_the_coupling_eV": 0.99, "r²SCAN_gap_with_the_coupling_eV": 0.87, "valence_top_at": "near k = (0, 0.67, 0)", "conduction_bottom_at": "near k = (0.01, 0.99, 0.27)", "valence_spin_splitting_meV": 0, "valence_spin_splitting_coefficient_α_eV_Å": 0, "conduction_spin_splitting_meV": 0, "conduction_spin_splitting_coefficient_α_eV_Å": 0}, "structure": {"cell": {"a": 7.185, "b": 16.045, "c": 7.097}, "sites": [["Rb", "8j", 0.2348, 0.169, 0], ["Na", "4a", 0, 0, 0.25], ["Ga", "4b", 0.5, 0, 0.25], ["Sb", "8j", 0.2052, 0.4064, 0]], "relaxed_in": "r²SCAN+rVV10", "starting_structure": "a calculated one, made by putting other elements into a structure from the Materials Project or the Crystallography Open Database and relaxing it with the learned potential PET-OMat"}, "ground_state": {"method": "r²SCAN+rVV10", "program": "dft", "energy_above_hull_meV_per_atom": 0, "magnetic_order": "none"}, "notes_on_the_results": {"notes": ["Without the coupling, neither edge is a threefold level that lies clear of the other bands, so no split-off energy is given."]}, "run_times": {"this_property": ["r²SCAN single point, 2 runs (12 atoms): 9 s (32 k-points) and 25 s (120 k-points) on 4 vCPUs (Intel Xeon).", "r²SCAN single point with band energies, 2 runs (12 atoms, 32 k-points): 19 s (bands at 31 k-points) and 26 s (bands at 33 k-points) on 4 vCPUs (Intel Xeon).", "r²SCAN+SOC single point with band energies (12 atoms, 32 k-points, with a search for the band edges over many further k-points): 27 s on 16 vCPUs (Intel Xeon).", "Together these used 12 vCPU-minutes."]}}